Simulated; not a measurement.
{"formula": "La4CoPd", "space_group": "C2/c", "property": "Bader charges", "method": {"name": "r²SCAN, with Bader's analysis of the density", "program": "our DFT code", "known_error": "In our tests on over 100 crystals, our DFT code's and VASP's mean charges of an element differed by 0.01 e in the median, and by about 0.3 e at most, in perchlorates, where our DFT code's match a calculation with all the electrons."}, "notes": ["Sites are numbered by element in the order of the structure's list, and are given only where an element's atoms differ by 0.05 e or more.", "A Bader charge is not an oxidation state: in a salt it's usually smaller, and in an alloy it also counts how the atoms share the space.", "Our own script averages the atoms' charges, and gives any maximum of the density on a bond between two like atoms of a non-metal or metalloid to those atoms.", "Electrons between the atoms, as in an electride, count as an atom's unless the density has a maximum there.", "The remaining notes are on the crystal's structure and ground state.", "r²SCAN puts the magnetic metals Cr, Fe and Co too low in energy beside many of their compounds, so one that has been made can seem unstable, most of all where that element is among its competing phases."], "caution": "The crystal's structure or ground state is in some doubt; see the notes after the results.", "values": {"mean_charges_e": {"La": 0.87, "Co": -1.68, "Pd": -1.8}, "charges_of_unlike_sites_e": {"La1": 0.75, "La2": 0.98}, "mean_basin_volumes_Å3": {"La": 30.3, "Co": 26.6, "Pd": 33.9}}, "structure": {"cell": {"a": 9.131, "b": 14.97, "c": 6.886, "beta": 129.4}, "sites": [["La", "8f", 0.1793, 0.2039, 0.1747], ["La", "8f", 0.2526, 0.4534, 0.2769], ["Co", "4e", 0, 0.0824, 0.25], ["Pd", "4e", 0, 0.611, 0.25]], "relaxed_in": "r²SCAN", "starting_structure": "a calculated one from the Alexandria database"}, "ground_state": {"method": "r²SCAN", "program": "our DFT code", "energy_above_hull_meV_per_atom": 77, "magnetic_order": "ferromagnetic", "kind_of_order_is_decided_in_this_method": false}, "notes_on_the_results": {"notes": ["The remaining notes are on the crystal's structure and ground state.", "DFT often gives a metal weak moments that the real one lacks, so this one's may not be real."]}, "run_times": {"this_property": ["Our DFT code, r²SCAN single point with Bader charges (12 atoms, 245 k-points, spin-polarised): 72 s on 16 vCPUs (AMD EPYC)."]}}